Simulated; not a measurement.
{"formula": "La3Ir2B2N3", "space_group": "I4/mmm", "property": "Bader charges", "method": {"name": "r²SCAN, with Bader's analysis of the density", "program": "our DFT code", "known_error": "In our tests on over 100 crystals, our DFT code's and VASP's mean charges of an element differed by 0.01 e in the median, and by about 0.3 e at most, in perchlorates, where our DFT code's match a calculation with all the electrons."}, "notes": ["Sites are numbered by element in the order of the structure's list, and are given only where an element's atoms differ by 0.05 e or more.", "A Bader charge is not an oxidation state: in a salt it's usually smaller, and in an alloy it also counts how the atoms share the space.", "Our own script averages the atoms' charges, and gives any maximum of the density on a bond between two like atoms of a non-metal or metalloid to those atoms.", "Electrons between the atoms, as in an electride, count as an atom's unless the density has a maximum there.", "The values leave out spin–orbit coupling."], "values": {"mean_charges_e": {"La": 1.79, "Ir": -0.67, "B": 0.89, "N": -1.93}, "charges_of_unlike_sites_e": {"N1": -1.82, "N2": -1.99}, "mean_basin_volumes_Å3": {"La": 19.5, "Ir": 17.5, "B": 4.9, "N": 15.9}}, "structure": {"cell": {"a": 3.851, "c": 20.398}, "sites": [["La", "2a", 0, 0, 0], ["La", "4e", 0, 0, 0.374], ["Ir", "4d", 0, 0.5, 0.25], ["B", "4e", 0, 0, 0.1959], ["N", "2b", 0, 0, 0.5], ["N", "4e", 0, 0, 0.1229]], "relaxed_in": "r²SCAN", "starting_structure": "a calculated one from the Alexandria database"}, "ground_state": {"method": "r²SCAN", "program": "our DFT code", "energy_above_hull_meV_per_atom": 0, "magnetic_order": "none"}, "run_times": {"this_property": ["Our DFT code, r²SCAN single point with Bader charges (10 atoms, 675 k-points): 35 s on 4 vCPUs (AMD EPYC)."]}}